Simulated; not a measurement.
{"material": "amorphous P₀.₇Ga₀.₃O₂.₂ on GaN", "family": "amorphous insulators on GaN and silicon carbide", "design": {"channel": "GaN", "host": "P", "guest": "Ga", "share": 0.3, "nitrogen": 0}, "what": "one periodic stack of amorphous P₀.₇Ga₀.₃O₂.₂ and GaN(0001), with two interfaces", "formula": "Ga131H18N120O88P25", "method": "Quenched from the melt with the learned potential PET-MAD, and partly relaxed in r²SCAN with the channel's inner planes held. The barriers use this stack's line-up, HSE06 edges for the channel, and dielectric-dependent PBE0 edges for the vibrating glass. The channel is two mirrored halves, whose backs are capped with hydrogen and face each other across a gap.", "check_against_measurements": {"summary": "Barriers for holes were compared with 18 photoemission values from three groups, mostly of simple oxides on GaN. A change of insulator within one group's values was 0.63 eV off, against 1.03 eV for predicting no change, but among the metal oxides alone it was hardly better than predicting no change. Barriers for electrons failed the same check (1.6 eV off, no better than no change), and oxynitrides, the interface's own dipole and the other properties are unchecked.", "properties": {"barrier for holes": {"bar": "missed, with an error in a change of 0.63 eV, where 0.5 was allowed and predicting no change gives 1.03", "least_change_taken_as_resolved": "0.65 eV"}}, "failed": {"barrier for electrons": "an error in a change of 1.63 eV, against a bar of 0.50 and 1.60 for predicting no change"}}, "known_limit": "Against 12 measured cases on GaN and SiC, ten of this method's conduction edges were within about 0.8 eV, as often high as low. MgO's was about 3 eV too low, and that of an oxide of Al and Ti 1.5 eV too high. So a change in the barrier for electrons between insulators was no better than predicting none.", "caveats": ["By our own rule, a cell is partly crystallised if its cations' strongest Bragg peak is over half a perfect crystal's. Glassy ones have 0.15 to 0.4 of it, and some lie between.", "The hybrid's gaps of these glasses can miss those of real films by about 2 eV either way. Silica's is 9.9 eV against a measured 8.9 (Afanas'ev and Stesmans, 2000), and MgO's barriers on GaN are 2.3 eV for holes and 0.1 for electrons, against a measured 1.2 and 2.8 (Supardan and colleagues, 2019)."], "quench_ps": 13.8, "partly_crystallised": false, "strongest_bragg_peak_of_the_cations": 0.227, "barriers_ev": {"electrons": 4.044, "holes": 1.264}, "r2scan_gap_at_one_k_point_ev": 0.993, "largest_force_left_ev_angstrom": 0.184, "structure_from_learned_potential": {"lattice_angstrom": [[9.567, 5.524, 0.0], [-9.567, 5.524, 0.0], [0.0, 0.0, 47.261]], "sites_fractional": [["Ga", 0.9857, 0.4972, 0.5952], ["Ga", 0.1679, 0.8318, 0.5902], ["Ga", 0.0048, 0.0005, 0.5922], ["Ga", 0.1599, 0.3323, 0.5936], ["Ga", 0.3258, 0.6622, 0.5915], ["Ga", 0.3324, 0.162, 0.5915], ["Ga", 0.5039, 0.5079, 0.5937], ["Ga", 0.6696, 0.8532, 0.5931], ["Ga", 0.513, 0.9947, 0.5984], ["Ga", 0.653, 0.3218, 0.5943], ["Ga", 0.8333, 0.6716, 0.5924], ["Ga", 0.8156, 0.1457, 0.5936], ["N", 0.1547, 0.6553, 0.5789], ["N", 0.3385, 0.9984, 0.5798], ["N", 0.1681, 0.1701, 0.5804], ["N", 0.3305, 0.4963, 0.5812], ["N", 0.492, 0.8259, 0.5792], ["N", 0.4968, 0.3372, 0.5808], ["N", 0.6684, 0.6782, 0.5811], ["N", 0.8452, 0.0006, 0.5776], ["N", 0.6617, 0.1666, 0.5796], ["N", 0.8194, 0.4953, 0.5808], ["N", 0.002, 0.8345, 0.5792], ["N", 0.9873, 0.3272, 0.5828], ["Ga", 0.1647, 0.6645, 0.5381], ["Ga", 0.3358, 0.9998, 0.539], ["Ga", 0.1667, 0.1671, 0.5386], ["Ga", 0.3333, 0.4997, 0.5389], ["Ga", 0.4993, 0.8338, 0.5387], ["Ga", 0.5005, 0.3342, 0.5388], ["Ga", 0.6671, 0.6692, 0.5391], ["Ga", 0.8347, 0.0001, 0.5376], ["Ga", 0.6651, 0.1659, 0.5389], ["Ga", 0.8313, 0.4986, 0.5391], ["Ga", 0.0003, 0.8339, 0.538], ["Ga", 0.9972, 0.3324, 0.5398], ["N", 0.0, 0.5, 0.5252], ["N", 0.1667, 0.8333, 0.5252], ["N", 0.0, 0.0, 0.5252], ["N", 0.1667, 0.3333, 0.5252], ["N", 0.3333, 0.6667, 0.5252], ["N", 0.3333, 0.1667, 0.5252], ["N", 0.5, 0.5, 0.5252], ["N", 0.6667, 0.8333, 0.5252], ["N", 0.5, 0.0, 0.5252], ["N", 0.6667, 0.3333, 0.5252], ["N", 0.8333, 0.6667, 0.5252], ["N", 0.8333, 0.1667, 0.5252], ["Ga", 0.0, 0.5, 0.4838], ["Ga", 0.1667, 0.8333, 0.4838], ["Ga", 0.0, 0.0, 0.4838], ["Ga", 0.1667, 0.3333, 0.4838], ["Ga", 0.3333, 0.6667, 0.4838], ["Ga", 0.3333, 0.1667, 0.4838], ["Ga", 0.5, 0.5, 0.4838], ["Ga", 0.6667, 0.8333, 0.4838], ["Ga", 0.5, 0.0, 0.4838], ["Ga", 0.6667, 0.3333, 0.4838], ["Ga", 0.8333, 0.6667, 0.4838], ["Ga", 0.8333, 0.1667, 0.4838], ["N", 0.1667, 0.6667, 0.4702], ["N", 0.3333, 1.0, 0.4702], ["N", 0.1667, 0.1667, 0.4702], ["N", 0.3333, 0.5, 0.4702], ["N", 0.5, 0.8333, 0.4702], ["N", 0.5, 0.3333, 0.4702], ["N", 0.6667, 0.6667, 0.4702], ["N", 0.8333, 1.0, 0.4702], ["N", 0.6667, 0.1667, 0.4702], ["N", 0.8333, 0.5, 0.4702], ["N", 0.0, 0.8333, 0.4702], ["N", 1.0, 0.3333, 0.4702], ["Ga", 0.1667, 0.6667, 0.4288], ["Ga", 0.3333, 1.0, 0.4288], ["Ga", 0.1667, 0.1667, 0.4288], ["Ga", 0.3333, 0.5, 0.4288], ["Ga", 0.5, 0.8333, 0.4288], ["Ga", 0.5, 0.3333, 0.4288], ["Ga", 0.6667, 0.6667, 0.4288], ["Ga", 0.8333, 1.0, 0.4288], ["Ga", 0.6667, 0.1667, 0.4288], ["Ga", 0.8333, 0.5, 0.4288], ["Ga", 0.0, 0.8333, 0.4288], ["Ga", 1.0, 0.3333, 0.4288], ["N", 0.0, 0.5, 0.4153], ["N", 0.1667, 0.8333, 0.4153], ["N", 0.0, 0.0, 0.4153], ["N", 0.1667, 0.3333, 0.4153], ["N", 0.3333, 0.6667, 0.4153], ["N", 0.3333, 0.1667, 0.4153], ["N", 0.5, 0.5, 0.4153], ["N", 0.6667, 0.8333, 0.4153], ["N", 0.5, 0.0, 0.4153], ["N", 0.6667, 0.3333, 0.4153], ["N", 0.8333, 0.6667, 0.4153], ["N", 0.8333, 0.1667, 0.4153], ["Ga", 0.0, 0.5, 0.3739], ["Ga", 0.1667, 0.8333, 0.3739], ["Ga", 0.0, 0.0, 0.3739], ["Ga", 0.1667, 0.3333, 0.3739], ["Ga", 0.3333, 0.6667, 0.3739], ["Ga", 0.3333, 0.1667, 0.3739], ["Ga", 0.5, 0.5, 0.3739], ["Ga", 0.6667, 0.8333, 0.3739], ["Ga", 0.5, 0.0, 0.3739], ["Ga", 0.6667, 0.3333, 0.3739], ["Ga", 0.8333, 0.6667, 0.3739], ["Ga", 0.8333, 0.1667, 0.3739], ["N", 0.1667, 0.6667, 0.3603], ["N", 0.3333, 1.0, 0.3603], ["N", 0.1667, 0.1667, 0.3603], ["N", 0.3333, 0.5, 0.3603], ["N", 0.5, 0.8333, 0.3603], ["N", 0.5, 0.3333, 0.3603], ["N", 0.6667, 0.6667, 0.3603], ["N", 0.8333, 1.0, 0.3603], ["N", 0.6667, 0.1667, 0.3603], ["N", 0.8333, 0.5, 0.3603], ["N", 0.0, 0.8333, 0.3603], ["N", 1.0, 0.3333, 0.3603], ["H", 0.3333, 1.0, 0.3387], ["H", 0.1667, 0.1667, 0.3387], ["H", 0.3333, 0.5, 0.3387], ["H", 0.5, 0.8333, 0.3387], ["H", 0.6667, 0.6667, 0.3387], ["H", 0.6667, 0.1667, 0.3387], ["H", 0.8333, 0.5, 0.3387], ["H", 0.0, 0.8333, 0.3387], ["H", 1.0, 0.3333, 0.3387], ["Ga", 0.0038, 0.5039, 0.0013], ["Ga", 0.1722, 0.8433, 0.9998], ["Ga", 0.9963, 0.0023, 0.0002], ["Ga", 0.1621, 0.3312, 0.9993], ["Ga", 0.3346, 0.6758, 0.9985], ["Ga", 0.3329, 0.1709, 0.0045], ["Ga", 0.4983, 0.5038, 0.0019], ["Ga", 0.6686, 0.8258, 0.9946], ["Ga", 0.5081, 0.0043, 0.0015], ["Ga", 0.6686, 0.3425, 0.9975], ["Ga", 0.8273, 0.6641, 0.0011], ["Ga", 0.8338, 0.1679, 0.001], ["N", 0.1699, 0.6752, 0.013], ["N", 0.3402, 0.0044, 0.0142], ["N", 0.1632, 0.1676, 0.015], ["N", 0.3276, 0.5025, 0.0115], ["N", 0.5059, 0.8351, 0.0121], ["N", 0.5027, 0.3382, 0.0135], ["N", 0.6627, 0.6665, 0.0157], ["N", 0.8259, 0.9952, 0.0127], ["N", 0.6704, 0.1753, 0.0131], ["N", 0.8371, 0.4994, 0.0143], ["N", 0.9998, 0.8346, 0.0118], ["N", 0.0006, 0.336, 0.014], ["Ga", 0.1676, 0.668, 0.0547], ["Ga", 0.3344, 0.9997, 0.0556], ["Ga", 0.1651, 0.1668, 0.0557], ["Ga", 0.3321, 0.5003, 0.0542], ["Ga", 0.5023, 0.833, 0.054], ["Ga", 0.5023, 0.3351, 0.0552], ["Ga", 0.6664, 0.6679, 0.0556], ["Ga", 0.8308, 0.9977, 0.0542], ["Ga", 0.6679, 0.1688, 0.0547], ["Ga", 0.8335, 0.4992, 0.0551], ["Ga", 0.9997, 0.8334, 0.0544], ["Ga", 0.0001, 0.3336, 0.055], ["N", 0.0, 0.5, 0.0685], ["N", 0.1667, 0.8333, 0.0685], ["N", 0.0, 0.0, 0.0685], ["N", 0.1667, 0.3333, 0.0685], ["N", 0.3333, 0.6667, 0.0685], ["N", 0.3333, 0.1667, 0.0685], ["N", 0.5, 0.5, 0.0685], ["N", 0.6667, 0.8333, 0.0685], ["N", 0.5, 0.0, 0.0685], ["N", 0.6667, 0.3333, 0.0685], ["N", 0.8333, 0.6667, 0.0685], ["N", 0.8333, 0.1667, 0.0685], ["Ga", 0.0, 0.5, 0.1099], ["Ga", 0.1667, 0.8333, 0.1099], ["Ga", 0.0, 0.0, 0.1099], ["Ga", 0.1667, 0.3333, 0.1099], ["Ga", 0.3333, 0.6667, 0.1099], ["Ga", 0.3333, 0.1667, 0.1099], ["Ga", 0.5, 0.5, 0.1099], ["Ga", 0.6667, 0.8333, 0.1099], ["Ga", 0.5, 0.0, 0.1099], ["Ga", 0.6667, 0.3333, 0.1099], ["Ga", 0.8333, 0.6667, 0.1099], ["Ga", 0.8333, 0.1667, 0.1099], ["N", 0.1667, 0.6667, 0.1235], ["N", 0.3333, 1.0, 0.1235], ["N", 0.1667, 0.1667, 0.1235], ["N", 0.3333, 0.5, 0.1235], ["N", 0.5, 0.8333, 0.1235], ["N", 0.5, 0.3333, 0.1235], ["N", 0.6667, 0.6667, 0.1235], ["N", 0.8333, 1.0, 0.1235], ["N", 0.6667, 0.1667, 0.1235], ["N", 0.8333, 0.5, 0.1235], ["N", 0.0, 0.8333, 0.1235], ["N", 1.0, 0.3333, 0.1235], ["Ga", 0.1667, 0.6667, 0.1649], ["Ga", 0.3333, 1.0, 0.1649], ["Ga", 0.1667, 0.1667, 0.1649], ["Ga", 0.3333, 0.5, 0.1649], ["Ga", 0.5, 0.8333, 0.1649], ["Ga", 0.5, 0.3333, 0.1649], ["Ga", 0.6667, 0.6667, 0.1649], ["Ga", 0.8333, 1.0, 0.1649], ["Ga", 0.6667, 0.1667, 0.1649], ["Ga", 0.8333, 0.5, 0.1649], ["Ga", 0.0, 0.8333, 0.1649], ["Ga", 1.0, 0.3333, 0.1649], ["N", 0.0, 0.5, 0.1784], ["N", 0.1667, 0.8333, 0.1784], ["N", 0.0, 0.0, 0.1784], ["N", 0.1667, 0.3333, 0.1784], ["N", 0.3333, 0.6667, 0.1784], ["N", 0.3333, 0.1667, 0.1784], ["N", 0.5, 0.5, 0.1784], ["N", 0.6667, 0.8333, 0.1784], ["N", 0.5, 0.0, 0.1784], ["N", 0.6667, 0.3333, 0.1784], ["N", 0.8333, 0.6667, 0.1784], ["N", 0.8333, 0.1667, 0.1784], ["Ga", 0.0, 0.5, 0.2198], ["Ga", 0.1667, 0.8333, 0.2198], ["Ga", 0.0, 0.0, 0.2198], ["Ga", 0.1667, 0.3333, 0.2198], ["Ga", 0.3333, 0.6667, 0.2198], ["Ga", 0.3333, 0.1667, 0.2198], ["Ga", 0.5, 0.5, 0.2198], ["Ga", 0.6667, 0.8333, 0.2198], ["Ga", 0.5, 0.0, 0.2198], ["Ga", 0.6667, 0.3333, 0.2198], ["Ga", 0.8333, 0.6667, 0.2198], ["Ga", 0.8333, 0.1667, 0.2198], ["N", 0.1667, 0.6667, 0.2334], ["N", 0.3333, 1.0, 0.2334], ["N", 0.1667, 0.1667, 0.2334], ["N", 0.3333, 0.5, 0.2334], ["N", 0.5, 0.8333, 0.2334], ["N", 0.5, 0.3333, 0.2334], ["N", 0.6667, 0.6667, 0.2334], ["N", 0.8333, 1.0, 0.2334], ["N", 0.6667, 0.1667, 0.2334], ["N", 0.8333, 0.5, 0.2334], ["N", 0.0, 0.8333, 0.2334], ["N", 1.0, 0.3333, 0.2334], ["H", 0.3333, 1.0, 0.2549], ["H", 0.1667, 0.1667, 0.2549], ["H", 0.3333, 0.5, 0.2549], ["H", 0.5, 0.8333, 0.2549], ["H", 0.6667, 0.6667, 0.2549], ["H", 0.6667, 0.1667, 0.2549], ["H", 0.8333, 0.5, 0.2549], ["H", 0.0, 0.8333, 0.2549], ["H", 1.0, 0.3333, 0.2549], ["Ga", 0.1688, 0.9976, 0.8871], ["Ga", 0.7956, 0.5697, 0.901], ["O", 0.3871, 0.1174, 0.7375], ["O", 0.3202, 0.1414, 0.6305], ["O", 0.6801, 0.6107, 0.9214], ["O", 0.1128, 0.61, 0.7103], ["O", 0.0913, 0.09, 0.8175], ["O", 0.9528, 0.3729, 0.7286], ["O", 0.3107, 0.1751, 0.9659], ["O", 0.6124, 0.8849, 0.8542], ["P", 0.4493, 0.7647, 0.938], ["P", 0.5576, 0.1402, 0.9426], ["O", 0.3874, 0.614, 0.9215], ["O", 0.9925, 0.0402, 0.962], ["O", 0.9333, 0.7054, 0.7377], ["O", 0.1389, 0.3533, 0.6327], ["O", 0.3878, 0.9339, 0.8518], ["O", 0.5463, 0.0256, 0.9616], ["O", 0.4629, 0.3344, 0.6621], ["P", 0.4173, 0.2571, 0.7502], ["O", 0.3061, 0.4582, 0.6742], ["Ga", 0.9618, 0.8907, 0.8174], ["O", 0.1175, 0.8174, 0.887], ["O", 0.5859, 0.81, 0.9524], ["O", 0.7507, 0.4214, 0.7248], ["O", 0.2359, 0.8674, 0.7182], ["P", 0.168, 0.3445, 0.6635], ["O", 0.3751, 0.7412, 0.7113], ["O", 0.0447, 0.3341, 0.6817], ["P", 0.114, 0.1816, 0.8459], ["P", 0.6908, 0.2469, 0.8857], ["O", 0.9353, 0.6331, 0.6784], ["O", 0.4224, 0.9325, 0.634], ["O", 0.8271, 0.0564, 0.7724], ["O", 0.5225, 0.5425, 0.9631], ["O", 0.8582, 0.1697, 0.962], ["Ga", 0.9225, 0.5577, 0.7163], ["O", 0.0155, 0.5882, 0.8614], ["O", 0.147, 0.9701, 0.6716], ["O", 0.9701, 0.8226, 0.7835], ["P", 0.9888, 0.1683, 0.9501], ["O", 0.6232, 0.8307, 0.8014], ["O", 0.7086, 0.4792, 0.6554], ["O", 0.166, 0.201, 0.6679], ["O", 0.5456, 0.5482, 0.6324], ["P", 0.4238, 0.0857, 0.8518], ["O", 0.4062, 0.1328, 0.8227], ["O", 0.4161, 0.3405, 0.7246], ["P", 0.0462, 0.3269, 0.7172], ["O", 0.5474, 0.3225, 0.7685], ["O", 0.0815, 0.0758, 0.8698], ["O", 0.8722, 0.6957, 0.6311], ["P", 0.2411, 0.7474, 0.7051], ["O", 0.4205, 0.1068, 0.6766], ["O", 0.3357, 0.7331, 0.9604], ["O", 0.4067, 0.087, 0.9303], ["O", 0.1227, 0.3025, 0.9604], ["P", 0.5737, 0.4931, 0.6599], ["Ga", 0.7341, 0.3769, 0.7619], ["Ga", 0.4521, 0.8373, 0.8727], ["O", 0.5697, 0.5636, 0.6863], ["O", 0.8272, 0.9126, 0.8343], ["Ga", 0.9913, 0.2837, 0.8905], ["O", 0.8137, 0.2389, 0.8758], ["O", 0.9655, 0.1625, 0.7209], ["O", 0.0079, 0.0133, 0.6323], ["P", 0.0123, 0.7198, 0.8634], ["O", 0.974, 0.2784, 0.7992], ["O", 0.3032, 0.6709, 0.6306], ["P", 0.4473, 0.1919, 0.6501], ["O", 0.7285, 0.7047, 0.7656], ["O", 0.2692, 0.2901, 0.8396], ["O", 0.1879, 0.4143, 0.8952], ["O", 0.7701, 0.765, 0.9665], ["O", 0.7451, 0.539, 0.9683], ["O", 0.9407, 0.9982, 0.6827], ["P", 0.0151, 0.5268, 0.9311], ["P", 0.6766, 0.616, 0.9535], ["O", 0.8621, 0.6915, 0.8723], ["P", 0.4294, 0.7317, 0.744], ["Ga", 0.7176, 0.8683, 0.7634], ["P", 0.6971, 0.9231, 0.8263], ["O", 0.3485, 0.117, 0.8748], ["O", 0.1959, 0.3887, 0.7253], ["P", 0.2613, 0.5678, 0.9], ["O", 0.3184, 0.6522, 0.8731], ["O", 0.9447, 0.3838, 0.9182], ["Ga", 0.2723, 0.0388, 0.706], ["O", 0.2981, 0.2345, 0.7716], ["O", 0.0518, 0.8204, 0.8379], ["O", 0.9782, 0.1567, 0.9179], ["O", 0.9274, 0.4976, 0.634], ["O", 0.1639, 0.6135, 0.9156], ["O", 0.8502, 0.9105, 0.7307], ["O", 0.636, 0.1517, 0.9138], ["P", 0.873, 0.5831, 0.6498], ["O", 0.4588, 0.8595, 0.9129], ["O", 0.1181, 0.0544, 0.7221], ["P", 0.8319, 0.1731, 0.7911], ["P", 0.2639, 0.0499, 0.9467], ["O", 0.5763, 0.2276, 0.6317], ["P", 0.2905, 0.7963, 0.6407], ["P", 0.9719, 0.0252, 0.7167], ["O", 0.1722, 0.0504, 0.9235], ["P", 0.0657, 0.0365, 0.6619], ["O", 0.324, 0.7162, 0.7645], ["O", 0.6848, 0.9991, 0.6176], ["O", 0.573, 0.8643, 0.7441], ["O", 0.9386, 0.606, 0.9255], ["O", 0.5841, 0.1739, 0.8608], ["O", 0.827, 0.5528, 0.7805], ["Ga", 0.391, 0.4804, 0.7114], ["O", 0.6934, 0.3816, 0.892], ["O", 0.2049, 0.9094, 0.9615], ["O", 0.7378, 0.2293, 0.7798], ["O", 0.0266, 0.2468, 0.8531], ["Ga", 0.2942, 0.2015, 0.8083], ["O", 0.0416, 0.5278, 0.9625], ["O", 0.62, 0.2786, 0.9576], ["O", 0.4568, 0.6093, 0.7389], ["P", 0.8613, 0.6923, 0.7663], ["O", 0.1618, 0.7957, 0.6285], ["O", 0.7407, 0.0798, 0.8198], ["O", 0.2619, 0.7789, 0.6725]]}, "structure_after_r2scan": {"lattice_angstrom": [[9.567, 5.524, 0.0], [-9.567, 5.524, 0.0], [0.0, 0.0, 47.261]], "sites_fractional": [["Ga", 0.9866, 0.4961, 0.5952], ["Ga", 0.169, 0.8315, 0.5911], ["Ga", 0.0052, 0.0008, 0.5921], ["Ga", 0.1607, 0.3328, 0.5955], ["Ga", 0.3277, 0.6626, 0.5917], ["Ga", 0.3331, 0.1628, 0.5916], ["Ga", 0.5047, 0.506, 0.5939], ["Ga", 0.6714, 0.8531, 0.5934], ["Ga", 0.5162, 0.9955, 0.5979], ["Ga", 0.6534, 0.3212, 0.5944], ["Ga", 0.8346, 0.6709, 0.5927], ["Ga", 0.8178, 0.1458, 0.5939], ["N", 0.156, 0.6554, 0.5792], ["N", 0.338, 0.9987, 0.5799], ["N", 0.1685, 0.1714, 0.5807], ["N", 0.3312, 0.4957, 0.5817], ["N", 0.4938, 0.8258, 0.579], ["N", 0.4979, 0.3367, 0.5804], ["N", 0.6692, 0.6773, 0.5816], ["N", 0.8456, 0.0003, 0.5773], ["N", 0.6638, 0.1671, 0.5795], ["N", 0.8206, 0.4951, 0.5808], ["N", 0.0034, 0.8344, 0.5795], ["N", 0.9894, 0.3271, 0.5832], ["Ga", 0.1648, 0.6647, 0.5384], ["Ga", 0.3353, 0.9997, 0.5392], ["Ga", 0.1667, 0.1677, 0.5389], ["Ga", 0.333, 0.4991, 0.5393], ["Ga", 0.4994, 0.8337, 0.5386], ["Ga", 0.5006, 0.3341, 0.5388], ["Ga", 0.6673, 0.6693, 0.5394], ["Ga", 0.8347, 0.0001, 0.5375], ["Ga", 0.6654, 0.1661, 0.5388], ["Ga", 0.8312, 0.4986, 0.5392], ["Ga", 0.0007, 0.834, 0.5383], ["Ga", 0.9977, 0.3321, 0.5401], ["N", 0.0, 0.5, 0.5252], ["N", 0.1667, 0.8333, 0.5252], ["N", 0.0, 0.0, 0.5252], ["N", 0.1667, 0.3333, 0.5252], ["N", 0.3333, 0.6667, 0.5252], ["N", 0.3333, 0.1667, 0.5252], ["N", 0.5, 0.5, 0.5252], ["N", 0.6667, 0.8333, 0.5252], ["N", 0.5, 0.0, 0.5252], ["N", 0.6667, 0.3333, 0.5252], ["N", 0.8333, 0.6667, 0.5252], ["N", 0.8333, 0.1667, 0.5252], ["Ga", 0.0, 0.5, 0.4838], ["Ga", 0.1667, 0.8333, 0.4838], ["Ga", 0.0, 0.0, 0.4838], ["Ga", 0.1667, 0.3333, 0.4838], ["Ga", 0.3333, 0.6667, 0.4838], ["Ga", 0.3333, 0.1667, 0.4838], ["Ga", 0.5, 0.5, 0.4838], ["Ga", 0.6667, 0.8333, 0.4838], ["Ga", 0.5, 0.0, 0.4838], ["Ga", 0.6667, 0.3333, 0.4838], ["Ga", 0.8333, 0.6667, 0.4838], ["Ga", 0.8333, 0.1667, 0.4838], ["N", 0.1667, 0.6667, 0.4702], ["N", 0.3333, 1.0, 0.4702], ["N", 0.1667, 0.1667, 0.4702], ["N", 0.3333, 0.5, 0.4702], ["N", 0.5, 0.8333, 0.4702], ["N", 0.5, 0.3333, 0.4702], ["N", 0.6667, 0.6667, 0.4702], ["N", 0.8333, 1.0, 0.4702], ["N", 0.6667, 0.1667, 0.4702], ["N", 0.8333, 0.5, 0.4702], ["N", 0.0, 0.8333, 0.4702], ["N", 1.0, 0.3333, 0.4702], ["Ga", 0.1667, 0.6667, 0.4288], ["Ga", 0.3333, 1.0, 0.4288], ["Ga", 0.1667, 0.1667, 0.4288], ["Ga", 0.3333, 0.5, 0.4288], ["Ga", 0.5, 0.8333, 0.4288], ["Ga", 0.5, 0.3333, 0.4288], ["Ga", 0.6667, 0.6667, 0.4288], ["Ga", 0.8333, 1.0, 0.4288], ["Ga", 0.6667, 0.1667, 0.4288], ["Ga", 0.8333, 0.5, 0.4288], ["Ga", 0.0, 0.8333, 0.4288], ["Ga", 1.0, 0.3333, 0.4288], ["N", 0.0, 0.5, 0.4153], ["N", 0.1667, 0.8333, 0.4153], ["N", 0.0, 0.0, 0.4153], ["N", 0.1667, 0.3333, 0.4153], ["N", 0.3333, 0.6667, 0.4153], ["N", 0.3333, 0.1667, 0.4153], ["N", 0.5, 0.5, 0.4153], ["N", 0.6667, 0.8333, 0.4153], ["N", 0.5, 0.0, 0.4153], ["N", 0.6667, 0.3333, 0.4153], ["N", 0.8333, 0.6667, 0.4153], ["N", 0.8333, 0.1667, 0.4153], ["Ga", 0.0, 0.5, 0.3739], ["Ga", 0.1667, 0.8333, 0.3739], ["Ga", 0.0, 0.0, 0.3739], ["Ga", 0.1667, 0.3333, 0.3739], ["Ga", 0.3333, 0.6667, 0.3739], ["Ga", 0.3333, 0.1667, 0.3739], ["Ga", 0.5, 0.5, 0.3739], ["Ga", 0.6667, 0.8333, 0.3739], ["Ga", 0.5, 0.0, 0.3739], ["Ga", 0.6667, 0.3333, 0.3739], ["Ga", 0.8333, 0.6667, 0.3739], ["Ga", 0.8333, 0.1667, 0.3739], ["N", 0.1667, 0.6667, 0.3603], ["N", 0.3333, 1.0, 0.3603], ["N", 0.1667, 0.1667, 0.3603], ["N", 0.3333, 0.5, 0.3603], ["N", 0.5, 0.8333, 0.3603], ["N", 0.5, 0.3333, 0.3603], ["N", 0.6667, 0.6667, 0.3603], ["N", 0.8333, 1.0, 0.3603], ["N", 0.6667, 0.1667, 0.3603], ["N", 0.8333, 0.5, 0.3603], ["N", 0.0, 0.8333, 0.3603], ["N", 1.0, 0.3333, 0.3603], ["H", 0.3333, 1.0, 0.3387], ["H", 0.1667, 0.1667, 0.3387], ["H", 0.3333, 0.5, 0.3387], ["H", 0.5, 0.8333, 0.3387], ["H", 0.6667, 0.6667, 0.3387], ["H", 0.6667, 0.1667, 0.3387], ["H", 0.8333, 0.5, 0.3387], ["H", 0.0, 0.8333, 0.3387], ["H", 1.0, 0.3333, 0.3387], ["Ga", 0.0038, 0.5028, 0.0002], ["Ga", 0.1712, 0.8371, 0.0021], ["Ga", 0.0004, 0.0029, 0.0013], ["Ga", 0.1647, 0.3308, 0.9994], ["Ga", 0.3365, 0.6739, 0.9994], ["Ga", 0.3339, 0.1663, 0.0016], ["Ga", 0.5047, 0.502, 0.0004], ["Ga", 0.6637, 0.8277, 0.9984], ["Ga", 0.5111, 0.0043, 0.0013], ["Ga", 0.6674, 0.3394, 0.995], ["Ga", 0.8374, 0.6722, 0.0022], ["Ga", 0.8368, 0.1678, 0.0001], ["N", 0.1706, 0.6702, 0.0137], ["N", 0.3421, 0.0025, 0.0139], ["N", 0.1683, 0.1687, 0.0149], ["N", 0.3342, 0.5022, 0.0109], ["N", 0.5041, 0.8354, 0.014], ["N", 0.5019, 0.3336, 0.0129], ["N", 0.6666, 0.6685, 0.015], ["N", 0.8278, 0.9957, 0.0134], ["N", 0.6746, 0.177, 0.0123], ["N", 0.8385, 0.5038, 0.0136], ["N", 0.0048, 0.8389, 0.0141], ["N", 0.0024, 0.336, 0.0138], ["Ga", 0.167, 0.6666, 0.055], ["Ga", 0.3351, 0.0006, 0.0552], ["Ga", 0.1667, 0.1672, 0.0554], ["Ga", 0.3332, 0.5, 0.054], ["Ga", 0.5011, 0.8336, 0.055], ["Ga", 0.5015, 0.3335, 0.0544], ["Ga", 0.6664, 0.6676, 0.0554], ["Ga", 0.8314, 0.9987, 0.0546], ["Ga", 0.6687, 0.1698, 0.0541], ["Ga", 0.8337, 0.4996, 0.0545], ["Ga", 0.0003, 0.8342, 0.0554], ["Ga", 0.0002, 0.3337, 0.0548], ["N", 0.0, 0.5, 0.0685], ["N", 0.1667, 0.8333, 0.0685], ["N", 0.0, 0.0, 0.0685], ["N", 0.1667, 0.3333, 0.0685], ["N", 0.3333, 0.6667, 0.0685], ["N", 0.3333, 0.1667, 0.0685], ["N", 0.5, 0.5, 0.0685], ["N", 0.6667, 0.8333, 0.0685], ["N", 0.5, 0.0, 0.0685], ["N", 0.6667, 0.3333, 0.0685], ["N", 0.8333, 0.6667, 0.0685], ["N", 0.8333, 0.1667, 0.0685], ["Ga", 0.0, 0.5, 0.1099], ["Ga", 0.1667, 0.8333, 0.1099], ["Ga", 0.0, 0.0, 0.1099], ["Ga", 0.1667, 0.3333, 0.1099], ["Ga", 0.3333, 0.6667, 0.1099], ["Ga", 0.3333, 0.1667, 0.1099], ["Ga", 0.5, 0.5, 0.1099], ["Ga", 0.6667, 0.8333, 0.1099], ["Ga", 0.5, 0.0, 0.1099], ["Ga", 0.6667, 0.3333, 0.1099], ["Ga", 0.8333, 0.6667, 0.1099], ["Ga", 0.8333, 0.1667, 0.1099], ["N", 0.1667, 0.6667, 0.1235], ["N", 0.3333, 1.0, 0.1235], ["N", 0.1667, 0.1667, 0.1235], ["N", 0.3333, 0.5, 0.1235], ["N", 0.5, 0.8333, 0.1235], ["N", 0.5, 0.3333, 0.1235], ["N", 0.6667, 0.6667, 0.1235], ["N", 0.8333, 1.0, 0.1235], ["N", 0.6667, 0.1667, 0.1235], ["N", 0.8333, 0.5, 0.1235], ["N", 0.0, 0.8333, 0.1235], ["N", 1.0, 0.3333, 0.1235], ["Ga", 0.1667, 0.6667, 0.1649], ["Ga", 0.3333, 1.0, 0.1649], ["Ga", 0.1667, 0.1667, 0.1649], ["Ga", 0.3333, 0.5, 0.1649], ["Ga", 0.5, 0.8333, 0.1649], ["Ga", 0.5, 0.3333, 0.1649], ["Ga", 0.6667, 0.6667, 0.1649], ["Ga", 0.8333, 1.0, 0.1649], ["Ga", 0.6667, 0.1667, 0.1649], ["Ga", 0.8333, 0.5, 0.1649], ["Ga", 0.0, 0.8333, 0.1649], ["Ga", 1.0, 0.3333, 0.1649], ["N", 0.0, 0.5, 0.1784], ["N", 0.1667, 0.8333, 0.1784], ["N", 0.0, 0.0, 0.1784], ["N", 0.1667, 0.3333, 0.1784], ["N", 0.3333, 0.6667, 0.1784], ["N", 0.3333, 0.1667, 0.1784], ["N", 0.5, 0.5, 0.1784], ["N", 0.6667, 0.8333, 0.1784], ["N", 0.5, 0.0, 0.1784], ["N", 0.6667, 0.3333, 0.1784], ["N", 0.8333, 0.6667, 0.1784], ["N", 0.8333, 0.1667, 0.1784], ["Ga", 0.0, 0.5, 0.2198], ["Ga", 0.1667, 0.8333, 0.2198], ["Ga", 0.0, 0.0, 0.2198], ["Ga", 0.1667, 0.3333, 0.2198], ["Ga", 0.3333, 0.6667, 0.2198], ["Ga", 0.3333, 0.1667, 0.2198], ["Ga", 0.5, 0.5, 0.2198], ["Ga", 0.6667, 0.8333, 0.2198], ["Ga", 0.5, 0.0, 0.2198], ["Ga", 0.6667, 0.3333, 0.2198], ["Ga", 0.8333, 0.6667, 0.2198], ["Ga", 0.8333, 0.1667, 0.2198], ["N", 0.1667, 0.6667, 0.2334], ["N", 0.3333, 1.0, 0.2334], ["N", 0.1667, 0.1667, 0.2334], ["N", 0.3333, 0.5, 0.2334], ["N", 0.5, 0.8333, 0.2334], ["N", 0.5, 0.3333, 0.2334], ["N", 0.6667, 0.6667, 0.2334], ["N", 0.8333, 1.0, 0.2334], ["N", 0.6667, 0.1667, 0.2334], ["N", 0.8333, 0.5, 0.2334], ["N", 0.0, 0.8333, 0.2334], ["N", 1.0, 0.3333, 0.2334], ["H", 0.3333, 1.0, 0.2549], ["H", 0.1667, 0.1667, 0.2549], ["H", 0.3333, 0.5, 0.2549], ["H", 0.5, 0.8333, 0.2549], ["H", 0.6667, 0.6667, 0.2549], ["H", 0.6667, 0.1667, 0.2549], ["H", 0.8333, 0.5, 0.2549], ["H", 0.0, 0.8333, 0.2549], ["H", 1.0, 0.3333, 0.2549], ["Ga", 0.1879, 0.9692, 0.8856], ["Ga", 0.8312, 0.5615, 0.8989], ["O", 0.3743, 0.1273, 0.7327], ["O", 0.3241, 0.1559, 0.6305], ["O", 0.6972, 0.5719, 0.9197], ["O", 0.1356, 0.6068, 0.7081], ["O", 0.1229, 0.0745, 0.8177], ["O", 0.0356, 0.3875, 0.7398], ["O", 0.2755, 0.1199, 0.9644], ["O", 0.6526, 0.8686, 0.8571], ["P", 0.4814, 0.7476, 0.9412], ["P", 0.533, 0.1005, 0.9431], ["O", 0.4142, 0.5946, 0.9259], ["O", 0.9842, 0.0216, 0.9631], ["O", 0.9295, 0.6854, 0.7352], ["O", 0.1371, 0.3557, 0.635], ["O", 0.4299, 0.9214, 0.8555], ["O", 0.5601, 0.0053, 0.9621], ["O", 0.4731, 0.3315, 0.6658], ["P", 0.4543, 0.2599, 0.7502], ["O", 0.3148, 0.4556, 0.6752], ["Ga", 0.9916, 0.8749, 0.8155], ["O", 0.1563, 0.7952, 0.8822], ["O", 0.6105, 0.7819, 0.9586], ["O", 0.804, 0.387, 0.7219], ["O", 0.2236, 0.8597, 0.7175], ["P", 0.1728, 0.3447, 0.6656], ["O", 0.3969, 0.7711, 0.7135], ["O", 0.0575, 0.3323, 0.6865], ["P", 0.1394, 0.1645, 0.8465], ["P", 0.7076, 0.2275, 0.8879], ["O", 0.9499, 0.6337, 0.6777], ["O", 0.4264, 0.9362, 0.6328], ["O", 0.8573, 0.0197, 0.7753], ["O", 0.5483, 0.5072, 0.9625], ["O", 0.8665, 0.166, 0.9614], ["Ga", 0.9467, 0.5544, 0.7145], ["O", 0.0371, 0.5622, 0.8582], ["O", 0.1367, 0.9636, 0.6701], ["O", 0.9729, 0.7948, 0.7817], ["P", 0.994, 0.1554, 0.9505], ["O", 0.6446, 0.8031, 0.8048], ["O", 0.7169, 0.4794, 0.657], ["O", 0.1661, 0.197, 0.6677], ["O", 0.548, 0.535, 0.6327], ["P", 0.4507, 0.0677, 0.854], ["O", 0.4222, 0.1041, 0.8247], ["O", 0.494, 0.3866, 0.7315], ["P", 0.0754, 0.3076, 0.7217], ["O", 0.5801, 0.2656, 0.7642], ["O", 0.1051, 0.0553, 0.8697], ["O", 0.8764, 0.6936, 0.6313], ["P", 0.2544, 0.7536, 0.7052], ["O", 0.41, 0.0943, 0.6752], ["O", 0.3633, 0.7285, 0.9611], ["O", 0.3779, 0.0125, 0.9319], ["O", 0.1296, 0.2864, 0.9612], ["P", 0.5799, 0.49, 0.6609], ["Ga", 0.7725, 0.3466, 0.7592], ["Ga", 0.4933, 0.8213, 0.8753], ["O", 0.5778, 0.5666, 0.6866], ["O", 0.8611, 0.8949, 0.8348], ["Ga", 0.0144, 0.2698, 0.8911], ["O", 0.8195, 0.194, 0.8822], ["O", 0.9583, 0.1467, 0.723], ["O", 0.0022, 0.0164, 0.6318], ["P", 0.0439, 0.6986, 0.8597], ["O", 0.0095, 0.2462, 0.8005], ["O", 0.3117, 0.6742, 0.6308], ["P", 0.4474, 0.1911, 0.6504], ["O", 0.7297, 0.6747, 0.7648], ["O", 0.2951, 0.2737, 0.8414], ["O", 0.2155, 0.3983, 0.8981], ["O", 0.8085, 0.6989, 0.9647], ["O", 0.7439, 0.4535, 0.9617], ["O", 0.9325, 0.9972, 0.6816], ["P", 0.0454, 0.522, 0.9308], ["P", 0.6979, 0.557, 0.9517], ["O", 0.8989, 0.6815, 0.8701], ["P", 0.4236, 0.7284, 0.7459], ["Ga", 0.7206, 0.8389, 0.7653], ["P", 0.7284, 0.9023, 0.8282], ["O", 0.3727, 0.0944, 0.8773], ["O", 0.2179, 0.3201, 0.7231], ["P", 0.2933, 0.5518, 0.9028], ["O", 0.3592, 0.6366, 0.8763], ["O", 0.9757, 0.3801, 0.9173], ["Ga", 0.2541, 0.0279, 0.7045], ["O", 0.3567, 0.2547, 0.7751], ["O", 0.0809, 0.7966, 0.8338], ["O", 0.9927, 0.1418, 0.9187], ["O", 0.9286, 0.4935, 0.6336], ["O", 0.1984, 0.605, 0.9169], ["O", 0.8226, 0.8857, 0.7273], ["O", 0.6185, 0.1345, 0.9148], ["P", 0.8793, 0.5817, 0.65], ["O", 0.5113, 0.8442, 0.9156], ["O", 0.0926, 0.0197, 0.7223], ["P", 0.8666, 0.145, 0.7921], ["P", 0.2365, 0.9921, 0.9466], ["O", 0.5761, 0.2284, 0.6318], ["P", 0.2986, 0.7995, 0.6408], ["P", 0.9524, 0.0039, 0.7162], ["O", 0.1465, 0.9832, 0.9222], ["P", 0.0591, 0.0358, 0.6614], ["O", 0.3116, 0.7156, 0.7642], ["O", 0.6871, 0.9994, 0.6176], ["O", 0.5725, 0.8471, 0.7509], ["O", 0.975, 0.6057, 0.9241], ["O", 0.6103, 0.1726, 0.8611], ["O", 0.8358, 0.5247, 0.7772], ["Ga", 0.4066, 0.468, 0.7131], ["O", 0.7347, 0.3718, 0.8927], ["O", 0.1761, 0.8562, 0.9631], ["O", 0.7806, 0.2044, 0.7785], ["O", 0.0529, 0.2305, 0.8546], ["Ga", 0.3268, 0.1901, 0.81], ["O", 0.0642, 0.5187, 0.9627], ["O", 0.5474, 0.2199, 0.9602], ["O", 0.4304, 0.5961, 0.739], ["P", 0.8638, 0.665, 0.7647], ["O", 0.1664, 0.7946, 0.6294], ["O", 0.7689, 0.0576, 0.8207], ["O", 0.2851, 0.7909, 0.6728]]}, "definitions": "The barrier for holes is the channel's valence edge less the insulator's, and that for electrons is the insulator's conduction edge less the channel's. By our own rule, the glass's valence edge passes over one filled level for every 20 anions, which in oxides usually puts it 0.2 to 0.7 eV under the highest, and with nitrogen can put it further. Its conduction edge passes over up to as many empty levels that are spread over fewer than ten atoms.", "run_times": ["r²SCAN and HSE06 on the channel's crystal (4 atoms): 11 s on 16 vCPUs (Intel Xeon).", "melt, quench and vibrations of the glass with PET-MAD, 6 runs (115 atoms): 1,329 to 2,860 s each on 4 vCPUs (AMD EPYC, Intel Xeon).", "r²SCAN relaxation of the glass in the DFT code, 6 runs (115 atoms): 290 to 589 s each on 16 vCPUs (Intel Xeon).", "levels of the glass in the DFT code, once with HSE06 and twice with dielectric-dependent PBE0, 6 runs (115 atoms): 398 to 894 s each on 16 vCPUs (Intel Xeon).", "melt and quench of the insulator on the channel with PET-MAD, 10 runs (292 atoms): 1,514 to 2,509 s each on 16 vCPUs (AMD EPYC).", "r²SCAN relaxation of the stack in the DFT code, 10 runs (382 atoms): 618 to 1,331 s each on 16 vCPUs (Intel Xeon)."]}